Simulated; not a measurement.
{"formula": "MgNiRuGe", "space_group": "F-43m", "property": "relaxed structure and formation energy", "method": {"name": "r²SCAN", "program": "dft", "known_error": "On alloys and other crystals with few anions or none in our tests, it missed measured formation enthalpies by 0.05 eV per atom and volumes by 1.5% on average. Its competing phases and elements may have used any of our builds. Put on one zero, their energies agreed within 0.13 meV per atom in nine of ten, but about one magnetic run in fifty ended in another state."}, "notes": ["A learned potential took the relaxation's first steps, and DFT finished it. No distortion of lower symmetry was looked for, except any that an order of spins or orbitals brings, so the crystal may be unstable against one.", "The hull is built from a list of measured and predicted phases of these elements, in the same method. Most of those were relaxed by a learned potential and then loosely by DFT, which in a few left the potential's cell as it was.", "In our tests the cohesive energies of 22 transition metals missed by 0.4 eV per atom on average, and a compound carries its elements' errors in proportion.", "The states at the Fermi level are averaged over about 0.1 eV.", "Our list of phases has no other structure of this formula, so none was compared."], "values": {"formation_energy_eV_per_atom": -0.215, "energy_above_hull_meV_per_atom": 110, "cohesive_energy_eV_per_atom": 4.35, "band_gap_eV": 0.0, "states_at_fermi_level_per_eV_per_atom": 0.45, "unenhanced_sommerfeld_coefficient_mJ_per_K2_per_mol_of_atoms": 1.06, "density_g_per_cm3": 8.11, "volume_Å3_per_atom": 13.14, "magnetic_order": "none", "dimensions_of_bonding": 3, "is_polar": false, "nearest_neighbours_Å": {"Mg–Ni": 2.57, "Mg–Ru": 2.57, "Ni–Ge": 2.57}, "neighbours": {"Mg": "4 Ni at 2.57 Å, 4 Ru at 2.57 Å and 6 Ge at 2.97 Å", "Ni": "4 Mg at 2.57 Å, 4 Ge at 2.57 Å and 6 Ru at 2.97 Å", "Ru": "4 Mg at 2.57 Å, 4 Ge at 2.57 Å and 6 Ni at 2.97 Å", "Ge": "4 Ni at 2.57 Å, 4 Ru at 2.57 Å and 6 Mg at 2.97 Å"}, "lowest_mixture_of_other_formulas": [{"formula": "MgRuGe", "space_group": "P4/nmm", "share_of_atoms": 0.434, "formation_energy_eV_per_atom": -0.371, "structure_is_from": "OQMD"}, {"formula": "Mg6Ni16Ge7", "space_group": "Fm-3m", "share_of_atoms": 0.382, "formation_energy_eV_per_atom": -0.357, "structure_is_from": "the Materials Project"}, {"formula": "Ru", "share_of_atoms": 0.105}, {"formula": "Mg2Ni3Ge", "space_group": "R-3m", "share_of_atoms": 0.079, "formation_energy_eV_per_atom": -0.355, "structure_is_by_analogy": true}], "energy_above_that_mixture_meV_per_atom": 110}, "structure": {"cell": {"a": 5.946}, "sites": [["Mg", "4a", 0, 0, 0], ["Ni", "4c", 0.25, 0.25, 0.25], ["Ru", "4d", 0.75, 0.75, 0.75], ["Ge", "4b", 0.5, 0.5, 0.5]], "relaxed_in": "r²SCAN", "before_relaxation": {"source": "a calculated one from the Open Quantum Materials Database", "space_group": "F-43m", "cell": {"a": 6.003}, "sites": [["Mg", "4a", 0, 0, 0], ["Ni", "4c", 0.25, 0.25, 0.25], ["Ru", "4d", 0.75, 0.75, 0.75], ["Ge", "4b", 0.5, 0.5, 0.5]]}}, "notes_on_the_results": {"notes": ["The formation energy is relative to hcp Mg, ferromagnetic fcc Ni, hcp Ru and diamond Ge.", "No lower state came from starting with parallel or opposed spins."]}, "run_times": {"relaxation_and_ground_state": ["The learned potential PET-OMat, first guess at the structure, which DFT may not use (4 atoms): 6 s on 4 vCPUs (AMD EPYC).", "r²SCAN single point, 8 runs: from 5 s (4 atoms, 6×6×6 k-mesh, spin-polarised) to 20 s (8 atoms, 432 k-points, spin-polarised, light settings) on 4 vCPUs (AMD EPYC), summing to 75 s.", "r²SCAN relaxation, 2 runs (4 atoms): 8 s (9×9×9 k-mesh, 5 steps) and 19 s (16×16×16 k-mesh, 4 steps) on 4 vCPUs (AMD EPYC).", "r²SCAN single point with band energies (4 atoms, 1,024 k-points, bands at 145 k-points): 8 s on 4 vCPUs (AMD EPYC).", "Together these used 7.7 vCPU-minutes."]}}